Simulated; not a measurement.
{"formula": "SrCaMgSbAs", "space_group": "Cmc2_1", "property": "point defect", "of": {"defect": "Li on Sr's site"}, "method": {"name": "r²SCAN+rVV10 supercell at one k-point, searched from several starting structures in PBEsol, corrected for its size, and set against HSE06's band edges", "program": "VASP 6.6.1, with our DFT code for the band edges and the permittivity, and pydefect 0.10.1 for the correction", "known_error": "Twenty-four acceptors' levels were 0.26 eV from measured ones on average, and mostly too deep; formation energies were 0.5 eV off for Schottky and Frenkel pairs, nearly all in halides, and a like calculation of neutral oxygen vacancies was 0.8 eV off."}, "notes": ["Charges from +1 to −1 were calculated, in a supercell of 50 atoms whose images lie 11.7 Å apart. There, at one mean-value k-point, away from Γ, VASP relaxed eight defect structures with PBEsol, and then, with r²SCAN+rVV10, the best at each charge that the defect held. A relaxation stops, often at its first step in the second functional, once it is predicted to gain under 4 meV more in the first or 8 meV in the second, and that gain is counted. One that runs out of steps may have up to 50 meV left. The size correction (after Kumagai and Oba) uses a static permittivity of 13.5 to 15.1 by axis.", "Only the nearest neighbours are listed, so longer bonds may be left out.", "The remaining notes are on the crystal's structure and ground state.", "The gap in r²SCAN+rVV10 is typically 20 to 30% too narrow, by our tests.", "With spin–orbit coupling a gap in r²SCAN+rVV10 is usually too narrow, so it needn't be nearer the real one than the gap without."], "structure": {"cell": {"a": 4.494, "b": 17.094, "c": 7.605}, "sites": [["Sr", "4a", 0, 0.2106, 0], ["Ca", "4a", 0, 0.0344, 0.3557], ["Mg", "4a", 0, 0.4036, 0.1879], ["Sb", "4a", 0, 0.4348, 0.5639], ["As", "4a", 0, 0.1676, 0.5975]], "relaxed_in": "r²SCAN+rVV10", "starting_structure": "a calculated one from the Open Quantum Materials Database"}, "values": {"host_band_gap_eV": 1.56, "stable_charges": [0, -1], "transition_levels": [{"charges": "0/-1", "above_valence_band_eV": 0.05, "below_conduction_band_eV": 1.51, "kind": "shallow acceptor"}], "formation_energy_with_fermi_level_at_valence_band_top_eV": {"0": 2.29, "-1": 2.34}, "formation_energy_with_fermi_level_in_mid_gap_eV": 1.56, "growth_for_these_energies": {"favours_the_defect": "most", "chemical_potentials_from_elements_at_0_K_eV": {"Li": -0.95, "Sr": -1.48}, "in_equilibrium_with": ["solid SrMg₂As₂ from the Materials Project", "solid Ca₁₆Sb₁₁ from Alexandria", "solid LiCaSb from the Materials Project", "solid Sr₂Ca₃Sb₄ (structure by analogy)"]}}, "ground_state": {"method": "r²SCAN+rVV10", "program": "our DFT code", "energy_above_hull_meV_per_atom": 0, "magnetic_order": "none"}, "notes_on_the_results": {"notes": ["Aligned by the mean electrostatic potential, HSE06's valence-band top lies 0.20 eV below r²SCAN+rVV10's, and its conduction-band bottom 0.08 eV above r²SCAN+rVV10's, whose gap is 1.29 eV with the supercell's settings. These values leave out spin–orbit coupling, which narrows the ground state's gap by 0.14 eV. Unless it is said below, a deep level stays put while those edges move, so its depth changes by that edge's shift.", "The level (0/−1) is shallow: no deeper state of its hole was found by a search that began in PBEsol, and a hydrogen-like model with a calculated band mass of 0.78 free-electron masses binds it by roughly 0.052 eV.", "At a charge of −1, it has 3 As at 2.80 to 3.19 Å, 2 Sb at 3.43 Å and 3 Mg at 3.57 to 3.61 Å, where Sr had 3 As at 3.15 Å, 2 Sb at 3.39 Å and 3 Mg at 3.59 to 3.81 Å, and lies 0.3 Å off the site."]}, "run_times": {"this_property": ["Our DFT code, r²SCAN single point, 2 runs (10 atoms): 16 s (45 k-points) and 40 s (160 k-points) on 4 vCPUs (Intel Xeon).", "Our DFT code, r²SCAN single point with band energies, 2 runs (10 atoms, 45 k-points): 20 s (bands at 8 k-points) and 54 s (bands at 62 k-points) on 4 vCPUs (Intel Xeon).", "Our DFT code, HSE06 single point with band energies (10 atoms, 48 k-points, bands at 1 k-point): 2.4 min on 16 vCPUs (Intel Xeon).", "Our DFT code, r²SCAN single point with band energies (10 atoms, 80 k-points, bands at 4 k-points): 21 s on 4 vCPUs (Intel Xeon).", "Our DFT code, r²SCAN DFPT Γ-point phonons, permittivity and Born charges with their ground state (10 atoms, 80 k-points, further k-points of its own for the field's response): 56 s on 16 vCPUs (AMD EPYC).", "pydefect, finite-size charge corrections, 7 runs: 2 to 3 s each on 4 vCPUs (Intel Xeon), summing to 15 s.", "Its runs, timed or not, include those on the perfect crystal, and any on an element, but not those behind its hull of competing phases."]}}